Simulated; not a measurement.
{"formula": "La2Al", "space_group": "P-62m", "property": "electric field gradients and quadrupole couplings", "method": {"name": "r²SCAN", "program": "dft", "known_error": "These runs use the DFT code's usual PAW data, as the ground state did."}, "notes": ["The gradients are for atoms at rest. Vzz is the tensor's principal value of largest size. A coupling is the size of eQVzz/h, for the isotope's tabulated quadrupole moment Q (Stone, IAEA, INDC(NDS)-0833, 2021). A site's number counts its element's sites in the structure's order.", "The gradients are those of the magnetic state, whose order, uneven filling of the orbitals or slight distortion can give a site a gradient or an asymmetry that the structure's symmetry forbids. Where it makes a site's atoms differ, the largest is given. An NQR line leaves out the hyperfine field of that order, which would split it."], "caution": "Some of these results are doubtful; see the notes after them.", "structure": {"cell": {"a": 8.424, "c": 4.723}, "sites": [["La", "3f", 0.4116, 0, 0], ["La", "3g", 0.739, 0, 0.5], ["Al", "1a", 0, 0, 0], ["Al", "2d", "1/3", "2/3", 0.5]], "relaxed_in": "r²SCAN", "starting_structure": "a calculated one from the Alexandria database"}, "values": {"sites": {"La1": {"Vzz_1e21_V_per_m2": 12.0, "asymmetry": 0.64, "isotope": "139La", "quadrupole_coupling_size_MHz": 59.7, "highest_NQR_line_MHz": 12.2}, "La2": {"Vzz_1e21_V_per_m2": 2.56, "asymmetry": 0.14, "isotope": "139La", "quadrupole_coupling_size_MHz": 12.8, "highest_NQR_line_MHz": 2.73}, "Al1": {"Vzz_1e21_V_per_m2": -0.87, "asymmetry": 0.0, "Vzz_axis": "along c", "isotope": "27Al", "quadrupole_coupling_size_MHz": 3.09, "highest_NQR_line_MHz": 0.928}, "Al2": {"Vzz_1e21_V_per_m2": 0.6, "asymmetry": 0.0, "Vzz_axis": "along c", "isotope": "27Al", "quadrupole_coupling_size_MHz": 2.11, "highest_NQR_line_MHz": 0.634}}}, "ground_state": {"method": "r²SCAN", "program": "dft", "energy_above_hull_meV_per_atom": 48, "magnetic_order": "ferromagnetic", "kind_of_order_is_decided_in_this_method": false}, "notes_on_the_results": {"notes": ["By Löwdin's projections in the DFT code, Al1's p orbital along the axis of Vzz holds 0.78 electrons, and the two across it 0.81 each on average; Al2's p orbital along the axis of Vzz holds 0.81 electrons, and the two across it 0.78 each on average. These counts move charge from anions to cations, so they compare only between sites with like neighbours, and to about 0.03 electron. In our tests an imbalance of under 0.2 electron followed the gradient poorly.", "At La1 and La2, a coarser mesh of k-points may change the gradient by up to a quarter, or by 0.04 × 10²¹ V/m² where it is small.", "The remaining notes are on the crystal's structure and ground state.", "Another structure of this formula, one built by analogy with a form of Pr₂Al, in space group Pnma, lies 31 meV per atom below the crystal.", "The magnetic order is undecided, since the lowest states are too close to rank with confidence. DFT often gives a metal weak moments that the real one lacks, so this one's may not be real."]}, "run_times": {"this_property": ["r²SCAN single point with electric field gradients (9 atoms, 1,700 k-points, spin-polarised): 2.2 min on 16 vCPUs (Intel Xeon).", "r²SCAN single point with electric field gradients on a coarser k-mesh as a check (9 atoms, 896 k-points, spin-polarised): 8.5 min on 4 vCPUs (Intel Xeon).", "r²SCAN single point, 2 runs (9 atoms, 396 k-points, spin-polarised): 2.7 to 3.3 min each on 4 vCPUs (Intel Xeon).", "Together these used 93 vCPU-minutes."]}}